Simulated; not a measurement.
{"formula": "Na3Ca2TcO6", "space_group": "C2/m", "property": "band gap", "method": {"name": "HSE06, without phonons or spin–orbit coupling", "program": "dft", "known_error": "In our one test on a magnet of a 4d or 5d metal HSE06's gap was about 2 eV wider than the measured one, and in 44 magnetic insulators of 3d metals it missed by 0.7 eV on average."}, "notes": ["Coordinates of k are in the reciprocal axes of the conventional cell.", "The remaining notes are on the crystal's structure and ground state.", "r²SCAN can choose the wrong magnetic order, or give one to a crystal that really has none."], "caution": "Some of these results are doubtful; see the notes after them.", "values": {"band_gap_eV": 1.75, "gap_type": "direct", "valence_top_at": "zone-boundary point k = (0.5, 0.5, 0)", "conduction_bottom_at": "zone-boundary point k = (0.5, 0.5, 0)", "least_direct_gap_eV": 1.75}, "structure": {"cell": {"a": 5.665, "b": 9.836, "c": 5.725, "beta": 109.38}, "sites": [["Na", "2a", 0, 0, 0], ["Na", "4g", 0, 0.3376, 0], ["Ca", "4h", 0, 0.168, 0.5], ["Tc", "2d", 0, 0.5, 0.5], ["O", "4i", 0.2821, 0, 0.7042], ["O", "8j", 0.2179, 0.3539, 0.7146]], "relaxed_in": "r²SCAN", "starting_structure": "a calculated one from the Alexandria database"}, "ground_state": {"method": "r²SCAN", "program": "dft", "energy_above_hull_meV_per_atom": 1, "band_gap_eV": 0.38, "magnetic_order": "ferromagnetic", "kind_of_order_is_decided_in_this_method": false}, "notes_on_the_results": {"notes": ["Both edges belong to the majority spin.", "The conduction bands are as low at Γ, to within 0.01 eV.", "HSE06 can hold up moments and open a false gap in a compound of a 4d or 5d metal that is really a metal, as many ruthenates and molybdates are.", "The remaining notes are on the crystal's structure and ground state.", "The magnetic order is undecided, since the lowest states are too close to rank with confidence.", "The gap depends on the order: in r²SCAN and on the same k-points, another state, with opposed spins and no net moment, has a gap that is 0.13 eV wider.", "A distortion to a lower symmetry shifts atoms by up to 0.04 Å, which is averaged out in the structure that is given."]}, "run_times": {"this_property": ["HSE06 single point with band energies (12 atoms, 4×4×4 k-mesh, bands at 5 k-points, spin-polarised): 62 s on 16 vCPUs (Intel Xeon)."]}}